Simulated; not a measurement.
{"formula": "BaCaZnP2", "space_group": "Cmc2_1", "property": "dielectric response", "method": {"name": "r²SCAN perturbation theory for the field, and r²SCAN+rVV10 finite displacements for the vibrations, at 0 K", "program": "our DFT code", "known_error": "In our tests against measurements, in r²SCAN, electronic permittivities of main-group and closed-shell compounds were typically 4% too high (65 crystals), and static ones under 20 were 4% off (85, mostly measured at room temperature)."}, "notes": ["In our tests on crystals that have gaps under 1.5 eV and no Pb or Bi, the electronic permittivity was up to 40% off.", "The indices and the reflectance, at normal incidence, hold well below the gap and above the vibrations, and the polarisability is by Clausius and Mossotti's relation. A single permittivity is a mean over directions, and the single index and the reflectance follow from the mean electronic permittivity. The principal indices are listed lowest first, and the birefringence is their spread.", "Tensors have x along a and y in the plane of a and b, and a Born tensor is that of the atom at its site's listed position, with a row for each direction of the field. An element's sites are numbered in the structure's order.", "The listed frequencies are harmonic, at Γ and transverse, with each degenerate set given once. Stability away from Γ wasn't calculated.", "The static permittivity is for a cell that keeps its shape, so it leaves out any part from a piezoelectric strain."], "caution": "Some of these results are doubtful; see the notes after them.", "values": {"static_permittivity": 17.1, "electronic_permittivity": 8.85, "ionic_permittivity": 8.21, "refractive_index": 2.97, "principal_refractive_indices": [2.95, 2.98, 2.993], "birefringence": 0.043, "reflectance_below_the_gap": 0.247, "electronic_polarisability_Å3_per_formula_unit": 21.2, "static_permittivity_tensor": [[15.5, 0, 0], [0, 18.3, 0], [0, 0, 17.4]], "electronic_permittivity_tensor": [[8.96, 0, 0], [0, 8.88, 0], [0, 0, 8.7]], "born_charges_e": [{"site": "Ba", "mean": 2.76, "tensor": [[2.35, 0, 0], [0, 3.7, 0.55], [0, 0.52, 2.21]]}, {"site": "Ca", "mean": 2.05, "tensor": [[2.33, 0, 0], [0, 1.49, 0.15], [0, 0.15, 2.33]]}, {"site": "Zn", "mean": 1.6, "tensor": [[1.87, 0, 0], [0, 1.31, 0.17], [0, -0.14, 1.61]]}, {"site": "P1", "mean": -3.18, "tensor": [[-3.31, 0, 0], [0, -3.34, 0.09], [0, -0.02, -2.9]]}, {"site": "P2", "mean": -3.22, "tensor": [[-3.23, 0, 0], [0, -3.17, -0.4], [0, -0.14, -3.26]]}], "infrared_active_frequencies_cm-1": [71, 84, 86, 88, 104, 118, 132, 136, 157, 158, 168, 209, 214, 241, 245, 247, 250, 260, 267, 271, 286, 295], "permittivity_that_each_adds": [0.17, 0.27, 0.09, 0.01, 0.01, 0.65, 1.31, 0.04, 0.0, 0.0, 0.11, 0.81, 1.57, 0.0, 0.42, 0.03, 1.77, 0.72, 0.14, 0.05, 0.0, 0.04], "other_optical_frequencies_cm-1": [69, 117, 184, 231, 256], "highest_polar_longitudinal_frequency_cm-1": 323}, "structure": {"cell": {"a": 4.205, "b": 16.826, "c": 6.932}, "sites": [["Ba", "4a", 0, 0.2021, 0], ["Ca", "4a", 0, 0.0251, 0.2988], ["Zn", "4a", 0, 0.4114, 0.1404], ["P", "4a", 0, 0.1563, 0.5543], ["P", "4a", 0, 0.446, 0.5078]], "relaxed_in": "r²SCAN+rVV10", "starting_structure": "a calculated one from the Open Quantum Materials Database"}, "ground_state": {"method": "r²SCAN+rVV10", "program": "our DFT code", "energy_above_hull_meV_per_atom": 0, "magnetic_order": "none"}, "repeats": [{"of": "the dielectric response", "report": ["The electronic permittivity wasn't repeated. In r²SCAN+rVV10 the least direct gap is only 0.97 eV, and under 1 eV VASP's response needs more k-points than we give it time for. The repeat of the ions' part gave nothing.", "The Born charges weren't repeated either, so only the lowest and highest transverse frequencies count as repeated.", "VASP calculated the vibrations at Γ from displacements in r²SCAN+rVV10, for the crystal as our DFT code relaxed it.", "Optical vibrations at Γ run from 69 to 294 cm⁻¹, and number 27. The lowest one's kinetic energy is 95% Ba, and the highest one's 83% P and 12% Ca. In a polar crystal these are the transverse frequencies."]}], "notes_on_the_results": {"notes": ["The least direct gap is only 0.97 eV in r²SCAN+rVV10, whose gaps are usually too narrow, so the electronic permittivity and the figures that grow with it may be too large. In our tests r²SCAN's ε∞ was 7% above measurement in GaAs, but 29% in Cu₂O, whose band edge has d states.", "Of the 8.21 that the ions add to the mean permittivity, 1.77 comes from the vibration at 250 cm⁻¹ (kinetic energy 75% P and 14% Zn), 1.57 from that at 214 cm⁻¹ (75% P and 16% Ca) and 1.31 from that at 132 cm⁻¹ (47% Ba, 37% Zn and 16% P). The lowest vibration that adds 0.1 or more is at 71 cm⁻¹ (59% Ba and 31% Zn), and adds 0.17. The polar vibrations' mean frequency, weighted by what each adds and taken over inverse squares, is 162 cm⁻¹.", "The lowest optical vibration's kinetic energy is 95% Ba, and the highest one's 83% P and 12% Ca.", "The remaining notes are on the crystal's structure and ground state.", "At its size, the gap in r²SCAN+rVV10 is typically 20 to 40% too narrow, by our tests, and can be under half the real one."]}, "run_times": {"this_property": ["Our DFT code, r²SCAN+rVV10 finite-difference Γ-point phonons with their ground state (10 atoms, 135 k-points): 89 s on 16 vCPUs (AMD EPYC).", "Our DFT code, r²SCAN DFPT permittivity and Born charges with their ground state (10 atoms, 135 k-points, further k-points of its own for the field's response): 64 s on 16 vCPUs (AMD EPYC).", "Together these used 41 vCPU-minutes."]}}